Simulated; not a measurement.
{"formula": "C16H20NiO10", "space_group": "P-1", "property": "electric field gradients and quadrupole couplings", "method": {"name": "r²SCAN+rVV10", "program": "our DFT code", "known_error": "In our tests on 74 crystals, none a known magnet or with a U, 83 quadrupole couplings lay typically 10% from the measured ones, but small ones can be far off, and in four salts with nearly degenerate d orbitals Fe's Mössbauer splittings were mostly 1.6 to 3 times too large."}, "notes": ["The gradients are for atoms at rest. Vzz is the tensor's principal value of largest size. A coupling is the size of eQVzz/h, for the isotope's tabulated quadrupole moment Q (Stone, IAEA, INDC(NDS)-0833, 2021). A site's number counts its element's sites in the structure's order.", "The gradient at Ni is less sure than the known error says. In our repeats of gradients over 0.3 × 10²¹ V/m² that passed our other checks, our DFT code's and VASP's sizes differed by over a quarter at 17 of 48 sites of Ni and 12 of 44 of Ir, against 4% of all others.", "The gradients are those of the magnetic state, whose order, uneven filling of the orbitals or slight distortion can give a site a gradient or an asymmetry that the structure's symmetry forbids. Where it makes a site's atoms differ, the largest is given. An NQR line leaves out the hyperfine field of that order, which would split it.", "Our tests had no ²H. Where water or a CH₃, NH₃ or NH₄ group turns, a measured coupling is an average, and can be far smaller.", "The remaining notes are on the crystal's structure and ground state.", "Without a U, the gap in r²SCAN+rVV10 of a compound with moments on an open d shell can be several times too narrow.", "r²SCAN+rVV10 can choose the wrong magnetic order, or give one to a crystal that really has none."], "caution": "Some of these results are doubtful; see the notes after them.", "structure": {"cell": {"a": 4.836, "b": 5.519, "c": 14.979, "alpha": 86.72, "beta": 82.6, "gamma": 85.11}, "sites": [["Ni", "1a", 0, 0, 0], ["H", "2i", 0.0593, 0.6736, 0.4024], ["H", "2i", 0.087, 0.3101, 0.302], ["H", "2i", 0.258, 0.6335, 0.944], ["H", "2i", 0.227, 0.2747, 0.7204], ["H", "2i", 0.2275, 0.3009, 0.8791], ["H", "2i", 0.2821, 0.63, 0.5026], ["H", "2i", 0.346, 0.4603, 0.2283], ["H", "2i", 0.4373, 0.7216, 1.0176], ["H", "2i", 0.4438, 0.0657, 0.876], ["H", "2i", 0.437, 0.4217, 0.3749], ["C", "2i", 0.0768, 0.161, 0.6019], ["C", "2i", 0.0856, 0.9839, 0.5377], ["C", "2i", 0.0755, 0.2662, 0.1619], ["C", "2i", 0.239, 0.1342, 0.6719], ["C", "2i", 0.2356, 0.2933, 0.2407], ["C", "2i", 0.2663, 0.7756, 0.5489], ["C", "2i", 0.4191, 0.9252, 0.6807], ["C", "2i", 0.4306, 0.7448, 0.6188], ["O", "2i", 0.1423, 0.5943, 0.8421], ["O", "2i", 0.1732, 0.1072, 0.1068], ["O", "2i", 0.2506, 0.6862, 0.0062], ["O", "2i", 0.3089, 0.1659, 0.9154], ["O", "2i", 0.4282, 0.0868, 0.2489]], "relaxed_in": "r²SCAN+rVV10", "starting_structure": "a measured one from the Crystallography Open Database"}, "values": {"sites": {"Ni": {"Vzz_1e21_V_per_m2": 2.36, "asymmetry": 0.5, "isotope": "61Ni", "quadrupole_coupling_size_MHz": 9.24, "highest_NQR_line_MHz": 4.81}, "H1": {"Vzz_1e21_V_per_m2": 2.95, "asymmetry": 0.08, "isotope": "2H", "quadrupole_coupling_size_MHz": 0.204, "highest_NQR_line_MHz": 0.157}, "H2": {"Vzz_1e21_V_per_m2": 2.62, "asymmetry": 0.07, "isotope": "2H", "quadrupole_coupling_size_MHz": 0.181, "highest_NQR_line_MHz": 0.139}, "H3": {"Vzz_1e21_V_per_m2": 3.13, "asymmetry": 0.09, "isotope": "2H", "quadrupole_coupling_size_MHz": 0.216, "highest_NQR_line_MHz": 0.167}, "H4": {"Vzz_1e21_V_per_m2": 2.8, "asymmetry": 0.08, "isotope": "2H", "quadrupole_coupling_size_MHz": 0.194, "highest_NQR_line_MHz": 0.149}, "H5": {"Vzz_1e21_V_per_m2": 3.34, "asymmetry": 0.11, "isotope": "2H", "quadrupole_coupling_size_MHz": 0.23, "highest_NQR_line_MHz": 0.179}, "H6": {"Vzz_1e21_V_per_m2": 2.93, "asymmetry": 0.08, "isotope": "2H", "quadrupole_coupling_size_MHz": 0.203, "highest_NQR_line_MHz": 0.156}, "H7": {"Vzz_1e21_V_per_m2": 2.61, "asymmetry": 0.06, "isotope": "2H", "quadrupole_coupling_size_MHz": 0.18, "highest_NQR_line_MHz": 0.138}, "H8": {"Vzz_1e21_V_per_m2": 3.55, "asymmetry": 0.07, "isotope": "2H", "quadrupole_coupling_size_MHz": 0.246, "highest_NQR_line_MHz": 0.189}, "H9": {"Vzz_1e21_V_per_m2": 3.62, "asymmetry": 0.11, "isotope": "2H", "quadrupole_coupling_size_MHz": 0.25, "highest_NQR_line_MHz": 0.195}, "H10": {"Vzz_1e21_V_per_m2": 2.96, "asymmetry": 0.09, "isotope": "2H", "quadrupole_coupling_size_MHz": 0.205, "highest_NQR_line_MHz": 0.158}, "C1": {"Vzz_1e21_V_per_m2": 2.7, "asymmetry": 0.16}, "C2": {"Vzz_1e21_V_per_m2": 2.15, "asymmetry": 0.43}, "C3": {"Vzz_1e21_V_per_m2": 3.82, "asymmetry": 0.34}, "C4": {"Vzz_1e21_V_per_m2": 2.22, "asymmetry": 0.26}, "C5": {"Vzz_1e21_V_per_m2": 4.22, "asymmetry": 0.11}, "C6": {"Vzz_1e21_V_per_m2": 2.66, "asymmetry": 0.12}, "C7": {"Vzz_1e21_V_per_m2": -3.57, "asymmetry": 0.23}, "C8": {"Vzz_1e21_V_per_m2": 1.88, "asymmetry": 0.27}, "O1": {"Vzz_1e21_V_per_m2": -11.9, "asymmetry": 0.73, "Vzz_axis": "at 89° to its shortest bond (to C)", "isotope": "17O", "quadrupole_coupling_size_MHz": 7.37, "highest_NQR_line_MHz": 2.04}, "O2": {"Vzz_1e21_V_per_m2": -11.0, "asymmetry": 0.79, "Vzz_axis": "at 84° to its shortest bond (to C)", "isotope": "17O", "quadrupole_coupling_size_MHz": 6.83, "highest_NQR_line_MHz": 1.87}, "O3": {"Vzz_1e21_V_per_m2": -11.5, "asymmetry": 0.92, "Vzz_axis": "at 82° to the line to its nearest atom, an H", "isotope": "17O", "quadrupole_coupling_size_MHz": 7.09, "highest_NQR_line_MHz": 1.9}, "O4": {"Vzz_1e21_V_per_m2": -12.6, "asymmetry": 0.79, "Vzz_axis": "at 86° to the line to its nearest atom, an H", "isotope": "17O", "quadrupole_coupling_size_MHz": 7.78, "highest_NQR_line_MHz": 2.13}, "O5": {"Vzz_1e21_V_per_m2": 17.3, "asymmetry": 0.79, "Vzz_axis": "at 31° to its shortest bond (to C)", "isotope": "17O", "quadrupole_coupling_size_MHz": 10.7, "highest_NQR_line_MHz": 2.93}}}, "ground_state": {"method": "r²SCAN+rVV10", "program": "our DFT code", "energy_above_hull_meV_per_atom": 151, "magnetic_order": "ferromagnetic", "kind_of_order_is_decided_in_this_method": false}, "notes_on_the_results": {"notes": ["By Löwdin's projections, O1's p orbital along the axis of Vzz holds 1.81 electrons, and the two across it 1.52 each on average; O4's p orbital along the axis of Vzz holds 1.90 electrons, and the two across it 1.58 each on average; O5's p orbital along the axis of Vzz holds 1.25 electrons, and the two across it 1.72 each on average. These counts move charge from anions to cations, so they compare only between sites with like neighbours, and to about 0.03 electron. In our tests such counts followed large changes of a gradient, but not always those of about 10%.", "Where the asymmetry is near 1, Vzz's sign and axis say little.", "The remaining notes are on the crystal's structure and ground state.", "Its volume ends 6% smaller than in the measured structure from which it began. The calculation leaves out thermal and zero-point expansion.", "The magnetic order is undecided, since the lowest states are too close to rank with confidence."]}, "run_times": {"this_property": ["Our DFT code, r²SCAN+rVV10 single point with electric field gradients (47 atoms, 112 k-points, spin-polarised): 79 s on 16 vCPUs (AMD EPYC).", "Our DFT code, r²SCAN+rVV10 single point (47 atoms, 112 k-points, spin-polarised): 1.7 min on 16 vCPUs (AMD EPYC).", "Together these used 49 vCPU-minutes."]}}